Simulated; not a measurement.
{"formula": "Na2YbCdSb2", "space_group": "Pmc2_1", "property": "Mössbauer parameters", "of": {"nucleus": "121Sb"}, "method": {"name": "r²SCAN+rVV10", "program": "dft", "known_error": "In our tests its isomer shifts missed 16 measured ones by 0.5 mm/s on average, and its quadrupole couplings missed 83 measured ones of various elements, three of them Sb's, by 10% in the median."}, "notes": ["The parameters are for atoms at rest. Velocities are for the γ ray of 37.13 keV. The coupling is eQVzz, for the ground level's tabulated quadrupole moment Q of −543 mb (Stone, IAEA, INDC(NDS)-0833, 2021). A site's number counts its element's sites in the structure's order.", "The isomer shift is against InSb, from the density at the nucleus by a straight line that is fitted to the measured shifts of 16 sites. In our tests that line put InSb itself at +0.47 mm/s, and not at zero. How well it ranks similar crystals hasn't been tested.", "Spin–orbit coupling is left out, which can move the gradients at and beside Yb and Sb. In our tests it moved some heavy elements' by next to nothing, and Bi's in Bi₂Se₃ by over half.", "The remaining notes are on the crystal's structure and ground state.", "r²SCAN binds trivalent Yb too weakly, by about 0.6 eV for each Yb atom beyond its usual error, and divalent YbCl₂ by 0.4, in our tests against measurement.", "r²SCAN puts ytterbium's filled 4f states too high, so the real gap may be much wider than r²SCAN's."], "structure": {"cell": {"a": 4.616, "b": 9.124, "c": 7.695}, "sites": [["Na", "2a", 0, 0.1696, 0], ["Na", "2b", 0.5, 0.0773, 0.316], ["Yb", "2a", 0, 0.4441, 0.3753], ["Cd", "2b", 0.5, 0.313, 0.7116], ["Sb", "2a", 0, 0.1573, 0.5961], ["Sb", "2b", 0.5, 0.3811, 0.0911]], "relaxed_in": "r²SCAN+rVV10", "starting_structure": "a calculated one from the Materials Project"}, "values": {"sites": {"Sb1": {"isomer_shift_mm_per_s": 0.89, "quadrupole_coupling_mm_per_s": 7.83, "Vzz_1e21_V_per_m2": -17.9, "asymmetry": 0.25, "Vzz_axis": "at 86° to its shortest bond (to Cd)"}, "Sb2": {"isomer_shift_mm_per_s": 1.24, "quadrupole_coupling_mm_per_s": -7.26, "Vzz_1e21_V_per_m2": 16.5, "asymmetry": 0.76, "Vzz_axis": "at 23° to its shortest bond (to Cd)"}}, "mean_isomer_shift_mm_per_s": 1.06}, "ground_state": {"method": "r²SCAN+rVV10", "program": "dft", "energy_above_hull_meV_per_atom": 0, "magnetic_order": "none"}, "notes_on_the_results": {"notes": ["By Löwdin's projections, Sb1's valence shell holds 1.68 s and 4.49 p electrons, of which the p orbital along the axis of Vzz holds 1.59 electrons, and the two across it 1.45 each on average; Sb2's valence shell holds 1.53 s and 4.26 p electrons, of which the p orbital along the axis of Vzz holds 1.37 electrons, and the two across it 1.45 each on average. These counts move charge from anions to cations, so they compare only between sites with like neighbours, and to about 0.03 electron. In our tests an imbalance of under 0.2 electron followed the gradient poorly. In a few test crystals an s electron was worth about −19 mm/s of shift, and a p electron +1."]}, "run_times": {"this_property": ["r²SCAN+rVV10 single point with electric field gradients, 2 runs (12 atoms): 32 s (280 k-points) and 53 s (588 k-points) on 16 vCPUs (AMD EPYC).", "r²SCAN+rVV10 single point (12 atoms, 280 k-points): 50 s on 16 vCPUs (AMD EPYC).", "Together these used 36 vCPU-minutes."]}}